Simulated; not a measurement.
{"formula": "Y2AlSnC", "space_group": "P4/mmm", "property": "orbital make-up of the electronic states", "method": {"name": "r²SCAN, with Löwdin's projections of the states", "program": "our DFT code", "known_error": "In our tests on 61 crystals, our DFT code and VASP agreed within 0.05 eV on a centre and 1 point on a share nine times in ten, but another choice of orbitals often changes a share by 10 to 60% of itself, and typically moves a centre by 0.1 eV, or by 0.3 for an early metal's d and 0.7 for a metal's p."}, "notes": ["Our DFT code projects the states on free atoms' orbitals, made orthogonal by Löwdin's method, and our own script averages over energy, so counts and shares are approximate.", "A shell's centre is the mean energy of the middle 80% of its filled states, over all its element's atoms, and its marks are the means around their 10% and 90% points. Its count includes its share of the bonds, so a formally empty shell has one too.", "Energies are from the Fermi level, and states are counted down to −17 eV. A shell may have gaps between its marks, so its centre is a mean and needn't be a level. Weight in a distant band can pull a mark far out, and the centre too.", "Densities of states are of both spins, and are converged to about 5%, except beside narrow peaks and in dips. Those at the Fermi level are averaged over about 0.1 eV, so beside a steep edge they take in its tail.", "The rest of the states lies in shells that aren't named, such as most elements' outer s, or in no orbital, as between the atoms. Most metals' empty p shells aren't projected on, so their neighbours' counts and shares take in part of that weight.", "The d shell of Y is wide enough to take in part of the neighbours' states, so its weight in the filled states and at the Fermi level can be too high.", "These states are calculated without spin–orbit coupling, which would split Sn 5p."], "structure": {"cell": {"a": 5.017, "c": 4.033}, "sites": [["Y", "2e", 0, 0.5, 0.5], ["Al", "1a", 0, 0, 0], ["Sn", "1c", 0.5, 0.5, 0], ["C", "1b", 0, 0, 0.5]], "relaxed_in": "r²SCAN", "starting_structure": "a calculated one from the Alexandria database"}, "values": {"filled_shells": {"Y 4d": {"electrons_per_atom": 2.1, "centre_eV": -3.03, "lower_mark_eV": null, "upper_mark_eV": -0.6}, "Al 3p": {"electrons_per_atom": 1.8, "centre_eV": null, "lower_mark_eV": null, "upper_mark_eV": -1.5}, "Sn 5s": {"electrons_per_atom": 1.3, "centre_eV": -7.92, "lower_mark_eV": -8.5, "upper_mark_eV": -4.9}, "Sn 5p": {"electrons_per_atom": 3.0, "centre_eV": -2.54, "lower_mark_eV": -4.5, "upper_mark_eV": -1.1}, "C 2p": {"electrons_per_atom": 3.5, "centre_eV": -3.48, "lower_mark_eV": -6.2, "upper_mark_eV": -1.7}}, "states_at_the_fermi_level_per_eV_per_atom": 0.49, "mean_states_per_eV_per_atom_in_ranges_from_the_fermi_level": {"−1.5 to 0 eV": 0.25, "−0.3 to 0 eV": 0.43, "0 to 0.3 eV": 0.45, "0 to 1.5 eV": 0.66}, "shares_at_the_fermi_level_percent": {"Y 4d": 55, "Sn 5p": 14, "Al 3p": 11, "C 2p": 8, "Sn 5s": 3, "the rest": 11}, "states_at_the_fermi_level_per_eV_per_atom_of_its_element": {"Y 4d": 0.66, "Al 3p": 0.26, "Sn 5s": 0.064, "Sn 5p": 0.34, "C 2p": 0.19}}, "ground_state": {"method": "r²SCAN", "program": "our DFT code", "energy_above_hull_meV_per_atom": 118, "magnetic_order": "none"}, "notes_on_the_results": {"notes": ["Part of Al 3p lies far down, among the s bands, which pull its lower mark down to −11.1 eV, and can pull its centre too, which comes out at −4.75 eV, so neither is given as a value.", "Part of Y 4d lies far down, among the s bands, which pull its lower mark down to −8.2 eV, so that isn't given as a value.", "Within 1.5 eV of the Fermi level the density of states, per eV and atom and averaged over about 0.1 eV, is highest (0.89) at +0.95 eV. Within 1.5 eV of the Fermi level it is lowest (0.11) at −0.60 eV."]}, "run_times": {"this_property": ["Our DFT code, r²SCAN single point with density of states (5 atoms, 441 k-points, 2,704-point k-mesh for the density of states): 18 s on 4 vCPUs (AMD EPYC)."]}}